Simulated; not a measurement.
{"series": "On the (110) face of a rutile dioxide, a metal atom takes 4 tfac", "what_changes": "the compound", "about": "These values are gathered from the members' own records, and the series may have further members that aren't given here. A pair of members is compared in the methods that have both. The methods disagree on it if two put it in opposite orders, each by more than any stated margin, and it's otherwise too close to tell if one is within that margin. Signs are counted likewise. A percentage is null where the mean size is within the margin. Agreement between methods doesn't show that they're right.", "quantities": [{"quantity": "the energy to take up the last ligand from its acid, in eV", "methods_and_checks": ["A model of a step in thermal atomic layer etching. Materials and reagents are varied systematically, so this pair needn't be a known or workable etch. Each value is the energy of its equation's right side less the left, so a large positive one is a very unfavourable step. What isn't in square brackets is a gas. Each gas is the one written molecule, though some would condense or form dimers, as those of Al and Ga do strongly. Plane-wave PAW DFT, with no zero-point terms. Learned potentials proposed the structures, r²SCAN+rVV10 converged them, and any other method is a single point on those. RPBE has no dispersion term, so can put a state that dispersion binds, as it does a large adsorbed molecule, far too high. This sort missed our check against whether acetylacetone etches oxide powders continuously, a little or not at all, which tests only an order. Over 9 cases, the energy of an atom's whole removal from one flat face in r²SCAN+rVV10 put 7 of 20 like pairs (35%) in the measured order, where the mark was 75% and chance gives 50%. So these energies alone don't tell which oxides an acid etches. No other acid was tested. Split afterwards, 4 of 6 pairs of one valence were right, but only 3 of the other 14. The likely reason is that these energies lack the entropy of the gas that is used up, and so favour a metal that takes more ligands. With two or more ligands on the atom, one search alone can miss a far lower form. "], "members": [{"member": "SnO₂", "note": "[Sn with 3 tfac, 3 H] + Htfac → [Sn with 4 tfac, 4 H]. With 3 tfac, the Sn atom has moved 2.2 Å from its site, and is already partly removed. With 4 tfac, the Sn atom has moved 6.6 Å from its site, and is already partly removed. tfac is trifluoroacetylacetonate. By a learned potential, the surface with 3 tfac on its Sn atom and 3 H on its O atoms is metastable by about 2.5 eV. Its own record lists a doubt.", "r²SCAN+rVV10": -1.88, "HSE06-D3(BJ)": -1.7, "rev-vdW-DF2": -1.44, "RPBE": 0.5, "ωB97M-V": -2.06}, {"member": "TiO₂", "note": "[Ti with 3 tfac, 3 H] + Htfac → [Ti with 4 tfac, 4 H]. With 3 tfac, the Ti atom has moved 6.2 Å from its site, and is already partly removed. With 4 tfac, the Ti atom has moved 6.2 Å from its site, and is already partly removed. tfac is trifluoroacetylacetonate. By a learned potential, the surface with 3 tfac on its Ti atom and 3 H on its O atoms is metastable by about 0.7 eV. Its own record lists a doubt.", "r²SCAN+rVV10": -1.33, "HSE06-D3(BJ)": -1.02, "rev-vdW-DF2": -0.85, "RPBE": 1.78, "ωB97M-V": -1.36}], "agreement": {"margin": 0.03, "all methods but RPBE": {"on_each_member's_sign": {"agree": 2, "disagree": 0}, "on_each_pair's_order": {"agree": 1, "disagree": 0}}, "all methods": {"on_each_member's_sign": {"agree": 0, "disagree": 2}, "on_each_pair's_order": {"agree": 1, "disagree": 0}}, "HSE06-D3(BJ) against r²SCAN+rVV10": {"on_each_member's_sign": {"agree": 2, "disagree": 0}, "on_each_pair's_order": {"agree": 1, "disagree": 0}, "mean_difference": 0.245, "mean_absolute_difference_as_percent_of_the_mean_size": 15.3, "mean_absolute_difference_in_changes_between_members_as_percent_of_their_mean_size": 23.6}, "rev-vdW-DF2 against r²SCAN+rVV10": {"on_each_member's_sign": {"agree": 2, "disagree": 0}, "on_each_pair's_order": {"agree": 1, "disagree": 0}, "mean_difference": 0.46, "mean_absolute_difference_as_percent_of_the_mean_size": 28.7, "mean_absolute_difference_in_changes_between_members_as_percent_of_their_mean_size": 7.3}, "ωB97M-V against r²SCAN+rVV10": {"on_each_member's_sign": {"agree": 2, "disagree": 0}, "on_each_pair's_order": {"agree": 1, "disagree": 0}, "mean_difference": -0.105, "mean_absolute_difference_as_percent_of_the_mean_size": 6.5, "mean_absolute_difference_in_changes_between_members_as_percent_of_their_mean_size": 27.3}, "RPBE against r²SCAN+rVV10": {"on_each_member's_sign": {"agree": 0, "disagree": 2}, "on_each_pair's_order": {"agree": 1, "disagree": 0}, "mean_difference": 2.75, "mean_absolute_difference_as_percent_of_the_mean_size": 171.0, "mean_absolute_difference_in_changes_between_members_as_percent_of_their_mean_size": 132.7}}}, {"quantity": "the energy for the atom to leave with its ligands, in eV", "methods_and_checks": ["A model of a step in thermal atomic layer etching. Materials and reagents are varied systematically, so this pair needn't be a known or workable etch. Each value is the energy of its equation's right side less the left, so a large positive one is a very unfavourable step. What isn't in square brackets is a gas. Each gas is the one written molecule, though some would condense or form dimers, as those of Al and Ga do strongly. Plane-wave PAW DFT, with no zero-point terms. Learned potentials proposed the structures, r²SCAN+rVV10 converged them, and any other method is a single point on those. RPBE has no dispersion term, so can put a state that dispersion binds, as it does a large adsorbed molecule, far too high. This sort missed our check against whether acetylacetone etches oxide powders continuously, a little or not at all, which tests only an order. Over 9 cases, the energy of an atom's whole removal from one flat face in r²SCAN+rVV10 put 7 of 20 like pairs (35%) in the measured order, where the mark was 75% and chance gives 50%. So these energies alone don't tell which oxides an acid etches. No other acid was tested. Split afterwards, 4 of 6 pairs of one valence were right, but only 3 of the other 14. The likely reason is that these energies lack the entropy of the gas that is used up, and so favour a metal that takes more ligands. With two or more ligands on the atom, one search alone can miss a far lower form. "], "members": [{"member": "SnO₂", "note": "[Sn with 4 tfac, 4 H] → [vacancy, 4 H] + Sn(tfac)₄. With 4 tfac, the Sn atom has moved 6.6 Å from its site, and is already partly removed. By a learned potential, the surface with 4 tfac on its Sn atom and 4 H on its O atoms is metastable by about 1.5 eV. Its own record lists a doubt.", "r²SCAN+rVV10": 4.58, "HSE06-D3(BJ)": 4.43, "rev-vdW-DF2": 3.34, "RPBE": -1.69, "ωB97M-V": 5.08}, {"member": "TiO₂", "note": "[Ti with 4 tfac, 4 H] → [vacancy, 4 H] + Ti(tfac)₄. With 4 tfac, the Ti atom has moved 6.2 Å from its site, and is already partly removed. Its own record lists a doubt.", "r²SCAN+rVV10": 3.73, "HSE06-D3(BJ)": 3.83, "rev-vdW-DF2": 2.87, "RPBE": -2.2, "ωB97M-V": 4.01}], "agreement": {"margin": 0.03, "all methods but RPBE": {"on_each_member's_sign": {"agree": 2, "disagree": 0}, "on_each_pair's_order": {"agree": 1, "disagree": 0}}, "all methods": {"on_each_member's_sign": {"agree": 0, "disagree": 2}, "on_each_pair's_order": {"agree": 1, "disagree": 0}}, "HSE06-D3(BJ) against r²SCAN+rVV10": {"on_each_member's_sign": {"agree": 2, "disagree": 0}, "on_each_pair's_order": {"agree": 1, "disagree": 0}, "mean_difference": -0.025, "mean_absolute_difference_as_percent_of_the_mean_size": 3.0, "mean_absolute_difference_in_changes_between_members_as_percent_of_their_mean_size": 29.4}, "rev-vdW-DF2 against r²SCAN+rVV10": {"on_each_member's_sign": {"agree": 2, "disagree": 0}, "on_each_pair's_order": {"agree": 1, "disagree": 0}, "mean_difference": -1.05, "mean_absolute_difference_as_percent_of_the_mean_size": 25.3, "mean_absolute_difference_in_changes_between_members_as_percent_of_their_mean_size": 44.7}, "ωB97M-V against r²SCAN+rVV10": {"on_each_member's_sign": {"agree": 2, "disagree": 0}, "on_each_pair's_order": {"agree": 1, "disagree": 0}, "mean_difference": 0.39, "mean_absolute_difference_as_percent_of_the_mean_size": 9.4, "mean_absolute_difference_in_changes_between_members_as_percent_of_their_mean_size": 25.9}, "RPBE against r²SCAN+rVV10": {"on_each_member's_sign": {"agree": 0, "disagree": 2}, "on_each_pair's_order": {"agree": 1, "disagree": 0}, "mean_difference": -6.1, "mean_absolute_difference_as_percent_of_the_mean_size": 146.8, "mean_absolute_difference_in_changes_between_members_as_percent_of_their_mean_size": 40.0}}}, {"quantity": "the energy of the whole removal from this site, in eV", "methods_and_checks": ["A model of a step in thermal atomic layer etching. Materials and reagents are varied systematically, so this pair needn't be a known or workable etch. Each value is the energy of its equation's right side less the left, so a large positive one is a very unfavourable step. What isn't in square brackets is a gas. Each gas is the one written molecule, though some would condense or form dimers, as those of Al and Ga do strongly. Plane-wave PAW DFT, with no zero-point terms. Learned potentials proposed the structures, r²SCAN+rVV10 converged them, and any other method is a single point on those. RPBE has no dispersion term, so can put a state that dispersion binds, as it does a large adsorbed molecule, far too high. This sort missed our check against whether acetylacetone etches oxide powders continuously, a little or not at all, which tests only an order. Over 9 cases, the energy of an atom's whole removal from one flat face in r²SCAN+rVV10 put 7 of 20 like pairs (35%) in the measured order, where the mark was 75% and chance gives 50%. So these energies alone don't tell which oxides an acid etches. No other acid was tested. Split afterwards, 4 of 6 pairs of one valence were right, but only 3 of the other 14. The likely reason is that these energies lack the entropy of the gas that is used up, and so favour a metal that takes more ligands. With two or more ligands on the atom, one search alone can miss a far lower form. "], "members": [{"member": "SnO₂", "note": "[surface] + 4 Htfac → [vacancy, 4 H] + Sn(tfac)₄. Its own record lists a doubt.", "r²SCAN+rVV10": -1.77, "HSE06-D3(BJ)": -1.09, "rev-vdW-DF2": -1.19, "RPBE": 0.21, "ωB97M-V": -1.83}, {"member": "TiO₂", "note": "[surface] + 4 Htfac → [vacancy, 4 H] + Ti(tfac)₄. Its own record lists a doubt.", "r²SCAN+rVV10": -1.51, "HSE06-D3(BJ)": -0.8, "rev-vdW-DF2": -1.05, "RPBE": 0.59, "ωB97M-V": -1.53}], "agreement": {"margin": 0.03, "all methods but RPBE": {"on_each_member's_sign": {"agree": 2, "disagree": 0}, "on_each_pair's_order": {"agree": 1, "disagree": 0}}, "all methods": {"on_each_member's_sign": {"agree": 0, "disagree": 2}, "on_each_pair's_order": {"agree": 1, "disagree": 0}}, "HSE06-D3(BJ) against r²SCAN+rVV10": {"on_each_member's_sign": {"agree": 2, "disagree": 0}, "on_each_pair's_order": {"agree": 1, "disagree": 0}, "mean_difference": 0.695, "mean_absolute_difference_as_percent_of_the_mean_size": 42.4, "mean_absolute_difference_in_changes_between_members_as_percent_of_their_mean_size": 11.5}, "rev-vdW-DF2 against r²SCAN+rVV10": {"on_each_member's_sign": {"agree": 2, "disagree": 0}, "on_each_pair's_order": {"agree": 1, "disagree": 0}, "mean_difference": 0.52, "mean_absolute_difference_as_percent_of_the_mean_size": 31.7, "mean_absolute_difference_in_changes_between_members_as_percent_of_their_mean_size": 46.2}, "ωB97M-V against r²SCAN+rVV10": {"on_each_member's_sign": {"agree": 2, "disagree": 0}, "on_each_pair's_order": {"agree": 1, "disagree": 0}, "mean_difference": -0.04, "mean_absolute_difference_as_percent_of_the_mean_size": 2.4, "mean_absolute_difference_in_changes_between_members_as_percent_of_their_mean_size": 15.4}, "RPBE against r²SCAN+rVV10": {"on_each_member's_sign": {"agree": 0, "disagree": 2}, "on_each_pair's_order": {"agree": 1, "disagree": 0}, "mean_difference": 2.04, "mean_absolute_difference_as_percent_of_the_mean_size": 124.4, "mean_absolute_difference_in_changes_between_members_as_percent_of_their_mean_size": 46.2}}}, {"quantity": "the energy of the whole removal from the bulk crystal, in eV", "methods_and_checks": ["A model of a step in thermal atomic layer etching. Materials and reagents are varied systematically, so this pair needn't be a known or workable etch. Each value is the energy of its equation's right side less the left, so a large positive one is a very unfavourable step. What isn't in square brackets is a gas. Each gas is the one written molecule, though some would condense or form dimers, as those of Al and Ga do strongly. Plane-wave PAW DFT, with no zero-point terms. Learned potentials proposed the structures, r²SCAN+rVV10 converged them, and any other method is a single point on those. RPBE has no dispersion term, so can put a state that dispersion binds, as it does a large adsorbed molecule, far too high. This sort missed our check against whether acetylacetone etches oxide powders continuously, a little or not at all, which tests only an order. Over 9 cases, the energy of an atom's whole removal from one flat face in r²SCAN+rVV10 put 7 of 20 like pairs (35%) in the measured order, where the mark was 75% and chance gives 50%. So these energies alone don't tell which oxides an acid etches. No other acid was tested. Split afterwards, 4 of 6 pairs of one valence were right, but only 3 of the other 14. The likely reason is that these energies lack the entropy of the gas that is used up, and so favour a metal that takes more ligands. With two or more ligands on the atom, one search alone can miss a far lower form. "], "members": [{"member": "SnO₂", "note": "[Sn's share of the crystal] + 4 Htfac → Sn(tfac)₄ + 2 H₂O. Its own record lists a doubt.", "r²SCAN+rVV10": 0.74, "HSE06-D3(BJ)": 1.18, "rev-vdW-DF2": 0.84, "RPBE": 1.38, "ωB97M-V": 0.69}, {"member": "TiO₂", "note": "[Ti's share of the crystal] + 4 Htfac → Ti(tfac)₄ + 2 H₂O. Its own record lists a doubt.", "r²SCAN+rVV10": 0.37, "HSE06-D3(BJ)": 0.91, "rev-vdW-DF2": 0.46, "RPBE": 1.01, "ωB97M-V": 0.37}], "agreement": {"margin": 0.03, "all methods but RPBE": {"on_each_member's_sign": {"agree": 2, "disagree": 0}, "on_each_pair's_order": {"agree": 1, "disagree": 0}}, "all methods": {"on_each_member's_sign": {"agree": 2, "disagree": 0}, "on_each_pair's_order": {"agree": 1, "disagree": 0}}, "HSE06-D3(BJ) against r²SCAN+rVV10": {"on_each_member's_sign": {"agree": 2, "disagree": 0}, "on_each_pair's_order": {"agree": 1, "disagree": 0}, "mean_difference": 0.49, "mean_absolute_difference_as_percent_of_the_mean_size": 88.3, "mean_absolute_difference_in_changes_between_members_as_percent_of_their_mean_size": 27.0}, "rev-vdW-DF2 against r²SCAN+rVV10": {"on_each_member's_sign": {"agree": 2, "disagree": 0}, "on_each_pair's_order": {"agree": 1, "disagree": 0}, "mean_difference": 0.095, "mean_absolute_difference_as_percent_of_the_mean_size": 17.1, "mean_absolute_difference_in_changes_between_members_as_percent_of_their_mean_size": 2.7}, "ωB97M-V against r²SCAN+rVV10": {"on_each_member's_sign": {"agree": 2, "disagree": 0}, "on_each_pair's_order": {"agree": 1, "disagree": 0}, "mean_difference": -0.025, "mean_absolute_difference_as_percent_of_the_mean_size": 4.5, "mean_absolute_difference_in_changes_between_members_as_percent_of_their_mean_size": 13.5}, "RPBE against r²SCAN+rVV10": {"on_each_member's_sign": {"agree": 2, "disagree": 0}, "on_each_pair's_order": {"agree": 1, "disagree": 0}, "mean_difference": 0.64, "mean_absolute_difference_as_percent_of_the_mean_size": 115.3, "mean_absolute_difference_in_changes_between_members_as_percent_of_their_mean_size": 0.0}}}]}